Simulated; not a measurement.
{"subject": "A step of wet etching: the Ge–O bond of GeF₃–OGe(OH)₃, attacked in water by HF₂⁻, with 3 further water molecules", "context": "The cluster is a free molecule that stands for one site of GeO₂, with no lattice to hold it. The etchant is met in buffered and dilute HF. Clusters and etchants are crossed systematically, so this needn't be a workable etch, and one step's rate isn't a film's etch rate.", "cluster_smiles": "[OH][Ge]([OH])([OH])[O:2][Ge:1]([F])([F])[F]", "etchant_smiles": "[F-:3].F", "numbered_atoms": "1 is the centre, 2 leaves it, and 3 or an atom like it attacks. Protons on N, O, S and halogens are free to move, so the names are of the starting forms.", "total_charge": -1, "method": {"search": "A learned potential (OrbMol-v2), with a correction for the solvent that we fitted to DFT, searched at random for the complexes, intermediates and saddles, with protons passing directly or by way of the other molecules. It kept only paths on which the named etchant breaks the named bond, though a water may bind the centre too, and which leave the cluster's other bonds whole. So an attack by another of the molecules, on another bond or on a capping group may be faster. Most of that search ran on a quicker network that we taught to copy the potential, which then refined the lowest. All structures are closed shells, so no path by way of radicals, or of the solid's own electrons and holes, was searched.", "structures_and_vibrations": "B3LYP-D4 in PySCF, in a C-PCM continuum of water with SMD's radii (but at least 2 Å for metals), then converged the lowest candidates, followed each saddle downhill to both its ends by relaxations in short steps, and gave the vibrations, by differences of its forces. Its basis is def2-SVP on H to F, and def2-TZVP on heavier atoms without the main groups' f functions, with diffuse functions on N, chalcogens and halogens. Every structure, vibration and energy here is from DFT or beyond. ", "energies": "Final energies are single points by PySCF, in the def2-TZVPD basis with density fitting, in SMD's continuum of water at 25 °C, with SMD18's radii for Br and I and at least 2 Å for each metal. Elements past Kr have def2's scalar-relativistic core potentials, and there is no other relativity, no spin–orbit coupling and no counterpoise correction. The second continuum is C-PCM, with 1.2 times the van der Waals radii (1.32 Å for H, and at least 2.4 Å for metals) and no surface tensions. The values in a vacuum are on the same structures. There most ions with two or more negative charges don't bind their last electrons, which only the basis holds in. CCSD(T) is a composite estimate of its basis limit in a vacuum, with ωB97M-V's solvation energy added: Hartree–Fock in quadruple zeta, MP2's correlation extrapolated from triple and quadruple zeta (both by PySCF), and Psi4's DLPNO-CCSD(T) less its local MP2 in triple zeta, with its normal cut-offs, but for a tight one on pairs and looser ones on triples. The bases are jun-cc-pV(n+d)Z for H, B to F and Al to Cl, cc-pwCVnZ for the d block, and aug-cc-pwCVnZ less its highest diffuse shell for the heavier p block, with core potentials from Cu on. The d block's outer cores and the heavier p block's d shells are correlated, and other cores are frozen. On 14 small reactions of ours, the local approximation was 0.014 eV (0.6% of their mean size) from canonical CCSD(T) on average, and at most 0.04 eV (3%), and bound every complex a little too weakly.", "charges_and_bond_orders": "Charges, Wiberg's bond orders (both in intrinsic atomic orbitals) and frontier levels are ωB97M-V's in SMD. Atoms are numbered by their lines in that point's own structure, and angles are in degrees.", "free_energies": "A free energy adds to each method's energy the zero-point and thermal terms of a rigid rotor and harmonic oscillator, with Grimme's free-rotor entropy for soft modes, at 1 mol/L. Each state is the lowest arrangement that was found for it, with no symmetry number or entropy of conformers, so values are for one bond. Changes of conformer and of hydrogen bonds, the moves of protons away from an intermediate's centre or within the reactants' and products' complexes, and a metal's uptake of water are all taken to be fast.", "barriers_and_rates": "The barrier is the largest rise in free energy along the path, from the separate reactants, their complex, or any intermediate that is reached before that rise's top. B3LYP-D4, with estimated thermal terms, judges which minima off the path are so reached. But where such a minimum seemed deep enough to raise the barrier, and its way in lay within about 30 kJ/mol of that top, ωB97M-V at 25 °C settles it for all methods. Every method's barrier is along the path that is lowest by ωB97M-V, which needn't be its own lowest. Rates are Eyring's, with no tunnelling or recrossing. The continuum is that of pure water at 25 °C at every temperature, which is a rough stand-in for a hot or concentrated bath, and its own entropy is counted in the energy. Bringing molecules together costs a gas's entropy here, so a barrier from the separate reactants probably grows too fast with temperature, by roughly 15 kJ/mol in 100 K, and these rates give no reliable activation energy."}, "known_errors": "These calculations missed their check against measurements, in every method. On 31 measured rates of molecules in water, ωB97M-V's barriers are 13 kJ/mol (17%) off on average, which is over a hundredfold in rate. It orders 49 of 53 clearly different pairs of molecules' rates rightly, but its differences are about as far off as the measured ones are large. Against 19 etch rates of Si, Ge and their compounds, each taken as one site's barrier, it's 27 kJ/mol (30%) off, and orders only 16 of 21 clear pairs rightly, so it doesn't predict selectivities. Its 22 activation energies are 30 kJ/mol (51%) too low on average. No molecule tested an oxidation, fluoride's attack on Si, or any bond of Si or Ge but Si–O, and nothing tested HfO₂, ZrO₂, a low-k film or any III–V compound but AlN. In our own tests, three new searches in place of the one, with an earlier and less thorough way of following them up, moved 102 barriers by 4 kJ/mol (6%) on average, 13 of them by over 10, and by at most 26. Converging and vibrating the structures again in a triple-zeta basis on every atom moved 21 smaller cases' barriers by 1.2 kJ/mol (1.4%) on average, and by at most 4. The forces leave out the grid's response. Adding it, on a finer grid, moved 34 structures' free energies by 0.3 kJ/mol on average (0.4% of a typical barrier), and by at most 3.", "separate_reactants": {"about": "The zero of every level is the cluster alone at 1 mol/L, and the etchant together with its waters at 1 mol/L, each in the continuum. The etchant's waters are arranged as in a further search, for forms with fewer hydrogen bonds, whose softer vibrations lower the free energy. ", "cluster": {"centre": "Ge6", "centre's_charge": 2.01, "centre's_neighbours": [{"atoms": "Ge6–O5", "group": "O(Ge), which leaves", "length_ang": 1.719, "bond_order": 0.86, "charge": -0.92, "hydrogen_bonds_accepted": 0}, {"atoms": "Ge6–F7", "group": "F", "length_ang": 1.729, "bond_order": 0.68, "charge": -0.54, "hydrogen_bonds_accepted": 0, "angle_from_the_leaving_atom": 109}, {"atoms": "Ge6–F8", "group": "F", "length_ang": 1.732, "bond_order": 0.67, "charge": -0.54, "hydrogen_bonds_accepted": 0, "angle_from_the_leaving_atom": 114}, {"atoms": "Ge6–F9", "group": "F", "length_ang": 1.732, "bond_order": 0.67, "charge": -0.54, "hydrogen_bonds_accepted": 0, "angle_from_the_leaving_atom": 114}], "highest_filled_eV": -11.816, "lowest_empty_eV": -0.016}, "etchant_with_its_waters": {"molecules": "HF₂⁻ + 3 H₂O", "highest_filled_eV": -11.33, "imaginary_modes_counted_as_real_per_cm": ["52i"]}}, "mechanism": "associative: the centre takes a new group, and the bond breaks afterwards", "lowest_path_found": [{"point": "held point 1", "what": "No lower saddle was found for this part, in which Ge6–F10 forms and H18 moves from F10 to F11. In its place this is the structure relaxed with Ge6–F10 held apart, from which DFT falls to the bonded side when it's let go.", "force_left_on_that_bond_eV_per_ang": 0.04, "free_energy_at_25_C_kJ_per_mol": {"ωB97M-V": 22.6, "PBE0-D3(BJ)": 15.9, "r²SCAN-D4": 9.4, "LC-ωPBE-D3(BJ)": 25.7, "ωB97M-V in C-PCM": 9.4}, "energy_without_thermal_terms_by_ωB97M-V_kJ_per_mol": -54.9, "centre": "Ge6", "centre's_charge": 1.99, "centre's_neighbours": [{"atoms": "Ge6–O5", "group": "O(Ge), which leaves", "length_ang": 1.714, "bond_order": 0.88, "charge": -0.92, "hydrogen_bonds_accepted": 0}, {"atoms": "Ge6–F7", "group": "F", "length_ang": 1.737, "bond_order": 0.67, "charge": -0.55, "hydrogen_bonds_accepted": 0, "angle_from_the_leaving_atom": 112}, {"atoms": "Ge6–F8", "group": "F", "length_ang": 1.732, "bond_order": 0.67, "charge": -0.54, "hydrogen_bonds_accepted": 0, "angle_from_the_leaving_atom": 117}, {"atoms": "Ge6–F9", "group": "F", "length_ang": 1.731, "bond_order": 0.67, "charge": -0.54, "hydrogen_bonds_accepted": 0, "angle_from_the_leaving_atom": 111}, {"atoms": "Ge6–F10", "group": "FH", "length_ang": 3.369, "bond_order": 0, "charge": -0.61, "hydrogen_bonds_accepted": 1, "angle_from_the_leaving_atom": 77}]}, {"point": "intermediate 1", "what": "an adduct", "molecules": "Ge₂H₃O₄F₄⁻ + HF + 3 H₂O", "free_energy_at_25_C_kJ_per_mol": {"ωB97M-V": -48.2, "PBE0-D3(BJ)": -47.6, "r²SCAN-D4": -61.8, "LC-ωPBE-D3(BJ)": -38.8, "ωB97M-V in C-PCM": -58.1}, "energy_without_thermal_terms_by_ωB97M-V_kJ_per_mol": -139.7, "centre": "Ge6", "centre's_charge": 1.91, "centre's_neighbours": [{"atoms": "Ge6–O5", "group": "O(Ge), which leaves", "length_ang": 1.764, "bond_order": 0.75, "charge": -0.94, "hydrogen_bonds_accepted": 0}, {"atoms": "Ge6–F7", "group": "F", "length_ang": 1.771, "bond_order": 0.61, "charge": -0.58, "hydrogen_bonds_accepted": 0, "angle_from_the_leaving_atom": 123}, {"atoms": "Ge6–F8", "group": "F", "length_ang": 1.768, "bond_order": 0.62, "charge": -0.58, "hydrogen_bonds_accepted": 0, "angle_from_the_leaving_atom": 116}, {"atoms": "Ge6–F9", "group": "F", "length_ang": 1.838, "bond_order": 0.51, "charge": -0.59, "hydrogen_bonds_accepted": 1, "angle_from_the_leaving_atom": 94}, {"atoms": "Ge6–F10", "group": "F", "length_ang": 1.838, "bond_order": 0.51, "charge": -0.59, "hydrogen_bonds_accepted": 1, "angle_from_the_leaving_atom": 94}]}, {"point": "saddle 1", "what": "Between the two ends of its descents, Ge6–O14 forms.", "unstable_mode_per_cm": "72i", "that_mode_mostly_changes": ["Ge6–O14"], "free_energy_at_25_C_kJ_per_mol": {"ωB97M-V": -41.0, "PBE0-D3(BJ)": -37.6, "r²SCAN-D4": -54.9, "LC-ωPBE-D3(BJ)": -31.8, "ωB97M-V in C-PCM": -58.4}, "energy_without_thermal_terms_by_ωB97M-V_kJ_per_mol": -127.1, "centre": "Ge6", "centre's_charge": 1.9, "centre's_neighbours": [{"atoms": "Ge6–O5", "group": "O(Ge), which leaves", "length_ang": 1.799, "bond_order": 0.69, "charge": -0.92, "hydrogen_bonds_accepted": 1}, {"atoms": "Ge6–F7", "group": "F", "length_ang": 1.804, "bond_order": 0.55, "charge": -0.61, "hydrogen_bonds_accepted": 0, "angle_from_the_leaving_atom": 89}, {"atoms": "Ge6–F8", "group": "F", "length_ang": 1.831, "bond_order": 0.51, "charge": -0.6, "hydrogen_bonds_accepted": 0, "angle_from_the_leaving_atom": 90}, {"atoms": "Ge6–F9", "group": "F", "length_ang": 1.768, "bond_order": 0.6, "charge": -0.59, "hydrogen_bonds_accepted": 0, "angle_from_the_leaving_atom": 112}, {"atoms": "Ge6–F10", "group": "F", "length_ang": 1.776, "bond_order": 0.6, "charge": -0.58, "hydrogen_bonds_accepted": 0, "angle_from_the_leaving_atom": 141}, {"atoms": "Ge6–O14", "group": "OH₂", "length_ang": 3.204, "bond_order": 0.04, "charge": -0.76, "hydrogen_bonds_accepted": 1, "angle_from_the_leaving_atom": 72}]}, {"point": "intermediate 2", "what": "an adduct", "molecules": "Ge₂H₅O₅F₄⁻ + HF + 2 H₂O", "free_energy_at_25_C_kJ_per_mol": {"ωB97M-V": -72.4, "PBE0-D3(BJ)": -64.2, "r²SCAN-D4": -90.1, "LC-ωPBE-D3(BJ)": -61.6, "ωB97M-V in C-PCM": -78.3}, "energy_without_thermal_terms_by_ωB97M-V_kJ_per_mol": -168.7, "centre": "Ge6", "centre's_charge": 1.84, "centre's_neighbours": [{"atoms": "Ge6–O5", "group": "O(Ge), which leaves", "length_ang": 1.856, "bond_order": 0.58, "charge": -0.93, "hydrogen_bonds_accepted": 1}, {"atoms": "Ge6–F7", "group": "F", "length_ang": 1.815, "bond_order": 0.53, "charge": -0.63, "hydrogen_bonds_accepted": 0, "angle_from_the_leaving_atom": 89}, {"atoms": "Ge6–F8", "group": "F", "length_ang": 1.847, "bond_order": 0.48, "charge": -0.61, "hydrogen_bonds_accepted": 1, "angle_from_the_leaving_atom": 92}, {"atoms": "Ge6–F9", "group": "F", "length_ang": 1.812, "bond_order": 0.54, "charge": -0.62, "hydrogen_bonds_accepted": 0, "angle_from_the_leaving_atom": 95}, {"atoms": "Ge6–F10", "group": "F", "length_ang": 1.819, "bond_order": 0.54, "charge": -0.62, "hydrogen_bonds_accepted": 0, "angle_from_the_leaving_atom": 172}, {"atoms": "Ge6–O14", "group": "OH₂", "length_ang": 2.013, "bond_order": 0.4, "charge": -0.69, "hydrogen_bonds_accepted": 0, "angle_from_the_leaving_atom": 87}]}, {"point": "saddle 2", "what": "Between the two ends of its descents, Ge6–O5 breaks, H21 moves from O13 to F11, H22 moves from F11 to O5 and H23 moves from O14 to O13.", "unstable_mode_per_cm": "58i", "that_mode_mostly_changes": ["O5–Ge6"], "free_energy_at_25_C_kJ_per_mol": {"ωB97M-V": -36.3, "PBE0-D3(BJ)": -32.3, "r²SCAN-D4": -51.7, "LC-ωPBE-D3(BJ)": -26.2, "ωB97M-V in C-PCM": -52.1}, "energy_without_thermal_terms_by_ωB97M-V_kJ_per_mol": -124.4, "centre": "Ge6", "centre's_charge": 1.9, "centre's_neighbours": [{"atoms": "Ge6–O5", "group": "OH(Ge), which leaves", "length_ang": 3.04, "bond_order": 0.05, "charge": -0.86, "hydrogen_bonds_accepted": 0}, {"atoms": "Ge6–F7", "group": "F", "length_ang": 1.809, "bond_order": 0.55, "charge": -0.61, "hydrogen_bonds_accepted": 0, "angle_from_the_leaving_atom": 84}, {"atoms": "Ge6–F8", "group": "F", "length_ang": 1.831, "bond_order": 0.51, "charge": -0.59, "hydrogen_bonds_accepted": 1, "angle_from_the_leaving_atom": 88}, {"atoms": "Ge6–F9", "group": "F", "length_ang": 1.767, "bond_order": 0.6, "charge": -0.59, "hydrogen_bonds_accepted": 0, "angle_from_the_leaving_atom": 171}, {"atoms": "Ge6–F10", "group": "F", "length_ang": 1.788, "bond_order": 0.58, "charge": -0.57, "hydrogen_bonds_accepted": 1, "angle_from_the_leaving_atom": 67}, {"atoms": "Ge6–O14", "group": "OH", "length_ang": 1.794, "bond_order": 0.73, "charge": -0.83, "hydrogen_bonds_accepted": 1, "angle_from_the_leaving_atom": 77}], "other_changing_bonds": [{"atoms": "F11–H21", "length_ang": 1.08, "bond_order": 0.47}, {"atoms": "O13–H21", "length_ang": 1.285, "bond_order": 0.35}]}, {"point": "the products' complex", "molecules": "GeH₂OF₅⁻ + GeH₄O₄ + 2 H₂O", "free_energy_at_25_C_kJ_per_mol": {"ωB97M-V": -92.7, "PBE0-D3(BJ)": -81.7, "r²SCAN-D4": -105.1, "LC-ωPBE-D3(BJ)": -79.2, "ωB97M-V in C-PCM": -96.4}, "energy_without_thermal_terms_by_ωB97M-V_kJ_per_mol": -191.6, "centre": "Ge6", "centre's_charge": 1.88, "centre's_neighbours": [{"atoms": "Ge6–O5", "group": "OH(Ge), which leaves", "length_ang": 3.968, "bond_order": 0, "charge": -0.84, "hydrogen_bonds_accepted": 1}, {"atoms": "Ge6–F7", "group": "F", "length_ang": 1.811, "bond_order": 0.53, "charge": -0.63, "hydrogen_bonds_accepted": 0}, {"atoms": "Ge6–F8", "group": "F", "length_ang": 1.867, "bond_order": 0.46, "charge": -0.58, "hydrogen_bonds_accepted": 2}, {"atoms": "Ge6–F9", "group": "F", "length_ang": 1.811, "bond_order": 0.53, "charge": -0.63, "hydrogen_bonds_accepted": 0}, {"atoms": "Ge6–F10", "group": "F", "length_ang": 1.811, "bond_order": 0.54, "charge": -0.63, "hydrogen_bonds_accepted": 0}, {"atoms": "Ge6–F11", "group": "F", "length_ang": 1.807, "bond_order": 0.55, "charge": -0.62, "hydrogen_bonds_accepted": 0}, {"atoms": "Ge6–O13", "group": "OH₂", "length_ang": 1.969, "bond_order": 0.43, "charge": -0.69, "hydrogen_bonds_accepted": 0}]}], "barrier": {"at_25_C_kJ_per_mol": {"ωB97M-V": 55.3, "PBE0-D3(BJ)": 44.9, "r²SCAN-D4": 51.1, "LC-ωPBE-D3(BJ)": 50.5, "ωB97M-V in C-PCM": 49.9}, "range_over_the_methods_kJ_per_mol": 10.4, "that_range_as_percent_of_ωB97M-V's_barrier": 19, "by_ωB97M-V_it_runs": "from intermediate 5, a side well that is reached more easily than that top, to saddle 2", "its_parts_by_ωB97M-V_kJ_per_mol": {"energy_in_a_vacuum": -39.1, "the_continuum": 101.5, "zero_point_energy": -6.5, "thermal_enthalpy": -1.6, "minus_T_times_entropy": 1.0}, "the_same_rise_by_the_structures'_B3LYP-D4_kJ_per_mol": 52.6}, "rates": [{"celsius": 25, "barrier_by_ωB97M-V_kJ_per_mol": 55.3, "log10_of_the_rate_per_second_with_1_mol_per_L_of_etchant": {"ωB97M-V": 3.1, "PBE0-D3(BJ)": 4.9, "r²SCAN-D4": 3.8, "LC-ωPBE-D3(BJ)": 3.9, "ωB97M-V in C-PCM": 4.1}}, {"celsius": 80, "barrier_by_ωB97M-V_kJ_per_mol": 55.9, "log10_of_the_rate_per_second_with_1_mol_per_L_of_etchant": {"ωB97M-V": 4.6, "PBE0-D3(BJ)": 6.1, "r²SCAN-D4": 5.2, "LC-ωPBE-D3(BJ)": 5.3, "ωB97M-V in C-PCM": 5.4}}], "no_reactants'_complex": "By ωB97M-V at 25 °C, the lowest that was found lies above both the separate reactants and a saddle or held point that leads on from it, so it's left out, and the path starts from the separate reactants.", "another_path": {"mechanism": "associative: the centre takes a new group, and the bond breaks afterwards", "points": ["held point 1", "intermediate 1", "saddle 1", "intermediate 2", {"point": "saddle 3", "what": "Between the two ends of its descents, H22 moves from O13 to O5 and H23 moves from O14 to F11.", "unstable_mode_per_cm": "535i", "that_mode_mostly_changes": ["O5–H22", "O13–H22"], "free_energy_at_25_C_kJ_per_mol": {"ωB97M-V": -64.0, "PBE0-D3(BJ)": -60.1, "r²SCAN-D4": -86.6, "LC-ωPBE-D3(BJ)": -57.6, "ωB97M-V in C-PCM": -72.2}, "energy_without_thermal_terms_by_ωB97M-V_kJ_per_mol": -143.7, "centre": "Ge6", "centre's_charge": 1.84, "centre's_neighbours": [{"atoms": "Ge6–O5", "group": "O(Ge), which leaves", "length_ang": 1.924, "bond_order": 0.48, "charge": -0.85, "hydrogen_bonds_accepted": 1}, {"atoms": "Ge6–F7", "group": "F", "length_ang": 1.851, "bond_order": 0.48, "charge": -0.62, "hydrogen_bonds_accepted": 1, "angle_from_the_leaving_atom": 88}, {"atoms": "Ge6–F8", "group": "F", "length_ang": 1.82, "bond_order": 0.52, "charge": -0.63, "hydrogen_bonds_accepted": 0, "angle_from_the_leaving_atom": 89}, {"atoms": "Ge6–F9", "group": "F", "length_ang": 1.821, "bond_order": 0.53, "charge": -0.63, "hydrogen_bonds_accepted": 0, "angle_from_the_leaving_atom": 177}, {"atoms": "Ge6–F10", "group": "F", "length_ang": 1.82, "bond_order": 0.53, "charge": -0.63, "hydrogen_bonds_accepted": 0, "angle_from_the_leaving_atom": 91}, {"atoms": "Ge6–O14", "group": "OH", "length_ang": 1.905, "bond_order": 0.52, "charge": -0.78, "hydrogen_bonds_accepted": 1, "angle_from_the_leaving_atom": 88}], "other_changing_bonds": [{"atoms": "O5–H22", "length_ang": 1.219, "bond_order": 0.4}, {"atoms": "F11–H23", "length_ang": 1.104, "bond_order": 0.44}, {"atoms": "O13–H22", "length_ang": 1.196, "bond_order": 0.43}, {"atoms": "O14–H23", "length_ang": 1.25, "bond_order": 0.38}]}, {"point": "intermediate 3", "what": "an adduct", "molecules": "Ge₂H₅O₅F₄⁻ + HF + 2 H₂O", "free_energy_at_25_C_kJ_per_mol": {"ωB97M-V": -65.5, "PBE0-D3(BJ)": -57.0, "r²SCAN-D4": -80.9, "LC-ωPBE-D3(BJ)": -54.4, "ωB97M-V in C-PCM": -77.8}, "energy_without_thermal_terms_by_ωB97M-V_kJ_per_mol": -155.6, "centre": "Ge6", "centre's_charge": 1.85, "centre's_neighbours": [{"atoms": "Ge6–O5", "group": "OH(Ge), which leaves", "length_ang": 1.978, "bond_order": 0.41, "charge": -0.8, "hydrogen_bonds_accepted": 0}, {"atoms": "Ge6–F7", "group": "F", "length_ang": 1.824, "bond_order": 0.51, "charge": -0.62, "hydrogen_bonds_accepted": 0, "angle_from_the_leaving_atom": 86}, {"atoms": "Ge6–F8", "group": "F", "length_ang": 1.812, "bond_order": 0.54, "charge": -0.62, "hydrogen_bonds_accepted": 0, "angle_from_the_leaving_atom": 178}, {"atoms": "Ge6–F9", "group": "F", "length_ang": 1.815, "bond_order": 0.54, "charge": -0.62, "hydrogen_bonds_accepted": 0, "angle_from_the_leaving_atom": 89}, {"atoms": "Ge6–F10", "group": "F", "length_ang": 1.823, "bond_order": 0.52, "charge": -0.62, "hydrogen_bonds_accepted": 0, "angle_from_the_leaving_atom": 88}, {"atoms": "Ge6–O14", "group": "OH", "length_ang": 1.901, "bond_order": 0.53, "charge": -0.78, "hydrogen_bonds_accepted": 2, "angle_from_the_leaving_atom": 87}], "imaginary_modes_counted_as_real_per_cm": ["7i"]}, {"point": "saddle 4", "what": "Between the two ends of its descents, Ge6–O5 breaks.", "unstable_mode_per_cm": "65i", "that_mode_mostly_changes": ["O5–Ge6"], "free_energy_at_25_C_kJ_per_mol": {"ωB97M-V": -31.7, "PBE0-D3(BJ)": -27.8, "r²SCAN-D4": -46.5, "LC-ωPBE-D3(BJ)": -19.8, "ωB97M-V in C-PCM": -44.5}, "energy_without_thermal_terms_by_ωB97M-V_kJ_per_mol": -125.5, "centre": "Ge6", "centre's_charge": 1.89, "centre's_neighbours": [{"atoms": "Ge6–O5", "group": "OH(Ge), which leaves", "length_ang": 3.075, "bond_order": 0.05, "charge": -0.87, "hydrogen_bonds_accepted": 0}, {"atoms": "Ge6–F7", "group": "F", "length_ang": 1.797, "bond_order": 0.56, "charge": -0.61, "hydrogen_bonds_accepted": 0, "angle_from_the_leaving_atom": 79}, {"atoms": "Ge6–F8", "group": "F", "length_ang": 1.843, "bond_order": 0.5, "charge": -0.6, "hydrogen_bonds_accepted": 1, "angle_from_the_leaving_atom": 90}, {"atoms": "Ge6–F9", "group": "F", "length_ang": 1.767, "bond_order": 0.6, "charge": -0.59, "hydrogen_bonds_accepted": 0, "angle_from_the_leaving_atom": 170}, {"atoms": "Ge6–F10", "group": "F", "length_ang": 1.792, "bond_order": 0.57, "charge": -0.57, "hydrogen_bonds_accepted": 1, "angle_from_the_leaving_atom": 68}, {"atoms": "Ge6–O14", "group": "OH", "length_ang": 1.8, "bond_order": 0.72, "charge": -0.84, "hydrogen_bonds_accepted": 1, "angle_from_the_leaving_atom": 79}]}, "the products' complex"], "barrier_at_25_C_kJ_per_mol": {"ωB97M-V": 59.9, "PBE0-D3(BJ)": 49.5, "r²SCAN-D4": 56.3, "LC-ωPBE-D3(BJ)": 56.9, "ωB97M-V in C-PCM": 57.5}}, "other_minima": [{"point": "intermediate 4", "what": "an adduct", "molecules": "Ge₂H₃O₄F₅²⁻ + H₃O⁺ + 2 H₂O", "free_energy_at_25_C_kJ_per_mol": {"ωB97M-V": -84.3, "PBE0-D3(BJ)": -75.3, "r²SCAN-D4": -101.1, "LC-ωPBE-D3(BJ)": -72.2, "ωB97M-V in C-PCM": -90.4}, "energy_without_thermal_terms_by_ωB97M-V_kJ_per_mol": -183.1, "centre": "Ge6", "centre's_charge": 1.86, "centre's_neighbours": [{"atoms": "Ge6–O5", "group": "O(Ge), which leaves", "length_ang": 1.891, "bond_order": 0.53, "charge": -0.91, "hydrogen_bonds_accepted": 1}, {"atoms": "Ge6–F7", "group": "F", "length_ang": 1.817, "bond_order": 0.54, "charge": -0.63, "hydrogen_bonds_accepted": 0, "angle_from_the_leaving_atom": 179}, {"atoms": "Ge6–F8", "group": "F", "length_ang": 1.852, "bond_order": 0.48, "charge": -0.62, "hydrogen_bonds_accepted": 1, "angle_from_the_leaving_atom": 90}, {"atoms": "Ge6–F9", "group": "F", "length_ang": 1.846, "bond_order": 0.48, "charge": -0.62, "hydrogen_bonds_accepted": 0, "angle_from_the_leaving_atom": 89}, {"atoms": "Ge6–F10", "group": "F", "length_ang": 1.85, "bond_order": 0.48, "charge": -0.6, "hydrogen_bonds_accepted": 1, "angle_from_the_leaving_atom": 91}, {"atoms": "Ge6–F11", "group": "F", "length_ang": 1.817, "bond_order": 0.53, "charge": -0.63, "hydrogen_bonds_accepted": 0, "angle_from_the_leaving_atom": 90}]}, {"point": "intermediate 5", "what": "an adduct", "molecules": "Ge₂H₄O₄F₅⁻ + 3 H₂O", "free_energy_at_25_C_kJ_per_mol": {"ωB97M-V": -91.6, "PBE0-D3(BJ)": -77.2, "r²SCAN-D4": -102.8, "LC-ωPBE-D3(BJ)": -76.7, "ωB97M-V in C-PCM": -102.0}, "energy_without_thermal_terms_by_ωB97M-V_kJ_per_mol": -186.7, "centre": "Ge6", "centre's_charge": 1.88, "centre's_neighbours": [{"atoms": "Ge6–O5", "group": "OH(Ge), which leaves", "length_ang": 1.959, "bond_order": 0.42, "charge": -0.79, "hydrogen_bonds_accepted": 0}, {"atoms": "Ge6–F7", "group": "F", "length_ang": 1.815, "bond_order": 0.53, "charge": -0.63, "hydrogen_bonds_accepted": 0, "angle_from_the_leaving_atom": 90}, {"atoms": "Ge6–F8", "group": "F", "length_ang": 1.842, "bond_order": 0.49, "charge": -0.6, "hydrogen_bonds_accepted": 1, "angle_from_the_leaving_atom": 89}, {"atoms": "Ge6–F9", "group": "F", "length_ang": 1.828, "bond_order": 0.51, "charge": -0.61, "hydrogen_bonds_accepted": 0, "angle_from_the_leaving_atom": 85}, {"atoms": "Ge6–F10", "group": "F", "length_ang": 1.811, "bond_order": 0.53, "charge": -0.62, "hydrogen_bonds_accepted": 0, "angle_from_the_leaving_atom": 88}, {"atoms": "Ge6–F11", "group": "F", "length_ang": 1.806, "bond_order": 0.55, "charge": -0.62, "hydrogen_bonds_accepted": 0, "angle_from_the_leaving_atom": 178}]}], "ways_into_side_wells": [{"from": "intermediate 1", "to": "intermediate 4", "point": "saddle 5", "what": "Between the two ends of its descents, Ge6–F10 forms and H20 moves from F10 to O13.", "unstable_mode_per_cm": "59i", "that_mode_mostly_changes": ["Ge6–F10"], "free_energy_at_25_C_kJ_per_mol": {"ωB97M-V": -41.9, "PBE0-D3(BJ)": -35.0, "r²SCAN-D4": -53.9, "LC-ωPBE-D3(BJ)": -29.7, "ωB97M-V in C-PCM": -57.1}, "energy_without_thermal_terms_by_ωB97M-V_kJ_per_mol": -132.8, "centre": "Ge6", "centre's_charge": 1.9, "centre's_neighbours": [{"atoms": "Ge6–O5", "group": "O(Ge), which leaves", "length_ang": 1.798, "bond_order": 0.69, "charge": -0.92, "hydrogen_bonds_accepted": 1}, {"atoms": "Ge6–F7", "group": "F", "length_ang": 1.776, "bond_order": 0.61, "charge": -0.58, "hydrogen_bonds_accepted": 0, "angle_from_the_leaving_atom": 144}, {"atoms": "Ge6–F8", "group": "F", "length_ang": 1.77, "bond_order": 0.6, "charge": -0.59, "hydrogen_bonds_accepted": 0, "angle_from_the_leaving_atom": 110}, {"atoms": "Ge6–F9", "group": "F", "length_ang": 1.84, "bond_order": 0.5, "charge": -0.6, "hydrogen_bonds_accepted": 0, "angle_from_the_leaving_atom": 89}, {"atoms": "Ge6–F10", "group": "FH", "length_ang": 2.96, "bond_order": 0.05, "charge": -0.57, "hydrogen_bonds_accepted": 0, "angle_from_the_leaving_atom": 74}, {"atoms": "Ge6–F11", "group": "F", "length_ang": 1.802, "bond_order": 0.56, "charge": -0.61, "hydrogen_bonds_accepted": 0, "angle_from_the_leaving_atom": 90}], "other_changing_bonds": [{"atoms": "F10–H20", "length_ang": 1.012, "bond_order": 0.56}, {"atoms": "O13–H20", "length_ang": 1.423, "bond_order": 0.26}], "other_imaginary_modes_counted_as_real_per_cm": ["16i"]}], "net_reaction": {"about": "That bond's reaction with the neutral reagent, between separate molecules in the continuum with no explicit water, each at 1 mol/L but for water, which is pure. Against eight measured equilibria, ωB97M-V's net reactions are 28 kJ/mol (109%) too favourable for the four in which HF replaces a borate's OH, and 6 (47%) off on average for the rest. Against the NBS tables (Wagman et al., J. Phys. Chem. Ref. Data 11, Suppl. 2, 1982), ωB97M-V in SMD hydrates a lone HF 14 kJ/mol (43%) too weakly, and a water 4 kJ/mol (16%) too strongly, which by itself makes the side with HF too high.", "smiles": "F + [OH][Ge]([OH])([OH])[O][Ge]([F])([F])[F] >> [F][Ge]([F])([F])[F] + [OH][Ge]([OH])([OH])[OH]", "free_energy_at_25_C_kJ_per_mol": {"ωB97M-V": -7.0, "PBE0-D3(BJ)": -6.4, "r²SCAN-D4": -10.4, "LC-ωPBE-D3(BJ)": -5.6, "CCSD(T)": -4.1, "ωB97M-V in C-PCM": -0.6}, "energy_without_thermal_terms_by_ωB97M-V_kJ_per_mol": 3.6}, "other_saddles_or_held_points": {"about": "These are the structures' own B3LYP-D4 energies, with no thermal terms, above the separate reactants. None is on the paths above.", "list": [{"between": ["intermediate 5", "intermediate 4"], "is_a_saddle": true, "energy_kJ_per_mol": -174.8, "changing_bonds_ang": ["O–H 1.14", "O–H 1.30"]}, {"between": ["intermediate 2", "an adduct"], "is_a_saddle": true, "energy_kJ_per_mol": -156.2, "changing_bonds_ang": ["O–H 1.17", "O–H 1.25"]}, {"between": ["intermediate 2", "an adduct"], "is_a_saddle": true, "energy_kJ_per_mol": -143.7, "changing_bonds_ang": ["F–H 1.47", "F–H 1.28", "O–H 1.02", "O–H 1.25", "O–H 1.17", "O–H 1.10"]}, {"between": ["the products' complex", "intermediate 5"], "is_a_saddle": true, "energy_kJ_per_mol": -124.6, "changing_bonds_ang": ["O–Ge 3.41"]}, {"between": ["an adduct", "an adduct"], "is_a_saddle": true, "energy_kJ_per_mol": -123.0, "changing_bonds_ang": ["F–H 1.04", "F–H 1.29", "O–H 1.27", "O–H 1.16"]}, {"between": ["the products' complex", "an adduct"], "is_a_saddle": true, "energy_kJ_per_mol": -121.6, "changing_bonds_ang": ["O–Ge 3.18", "F–H 1.03", "O–H 1.37"]}, {"between": ["intermediate 2", "an adduct"], "is_a_saddle": true, "energy_kJ_per_mol": -107.3, "changing_bonds_ang": ["Ge–F 2.82", "F–H 1.08", "F–H 1.02", "O–H 1.28", "O–H 1.39"]}, {"between": ["an adduct", "a side reaction's product"], "is_a_saddle": true, "energy_kJ_per_mol": -102.4, "changing_bonds_ang": ["Ge–O 2.79", "O–H 1.44", "Ge–F 2.98", "F–H 1.05", "F–H 1.00", "O–H 1.35"]}, {"between": ["an adduct", "an adduct"], "is_a_saddle": true, "energy_kJ_per_mol": -100.4, "changing_bonds_ang": ["Ge–F 2.67", "F–H 1.08", "O–H 1.28"]}, {"between": ["the reactants' complex", "an adduct"], "is_a_saddle": false, "energy_kJ_per_mol": -71.3, "changing_bonds_ang": ["Ge–O 3.46"]}]}, "starts_in_the_search": 8482, "series": ["Ge–OGe(OH)₃, with OH or F on the centre, in which what changes is the number of F groups on the centre", "MF₃–OM(OH)₃, in which what changes is the element M", "GeF₃–OGe(OH)₃ with each etchant"], "structures_ang": {"the separate cluster": ["O -0.801 -0.196 1.585", "Ge 0.491 0.680 0.755", "O 0.388 2.438 0.768", "O 2.125 0.389 1.344", "O 0.348 0.108 -0.941", "Ge -0.622 -1.066 -1.737", "F -0.204 -1.119 -3.414", "F -2.323 -0.745 -1.677", "F -0.423 -2.680 -1.141", "H -0.828 -0.021 2.542", "H -0.475 2.767 0.465", "H 2.325 -0.556 1.452"], "held point 1": ["O 0.964 -0.047 -0.611", "Ge -0.540 -0.687 0.065", "O -0.502 -1.031 1.789", "O -1.053 -2.089 -0.853", "O -1.858 0.532 -0.152", "Ge -2.072 1.948 -1.093", "F -3.082 1.667 -2.478", "F -0.641 2.679 -1.737", "F -2.909 3.173 -0.202", "F -0.113 3.005 1.435", "F 1.797 2.083 0.586", "O 0.935 -3.813 -1.345", "O -0.795 1.189 3.253", "O 2.838 -1.861 -1.454", "H 1.309 0.765 -0.137", "H -0.609 -0.206 2.347", "H -0.319 -2.752 -1.009", "H 0.831 2.568 1.013", "H 1.700 -3.185 -1.403", "H 1.131 -4.384 -0.587", "H -0.600 1.913 2.609", "H -1.724 1.312 3.503", "H 2.215 -1.146 -1.178", "H 3.098 -1.635 -2.360"], "intermediate 1": ["O -1.950 -1.655 -0.609", "Ge -0.228 -1.364 -0.358", "O 0.180 -0.884 1.306", "O 0.573 -2.887 -0.740", "O 0.359 -0.120 -1.488", "Ge 0.684 1.608 -1.353", "F 0.502 2.501 0.166", "F 1.208 2.416 -2.835", "F -1.039 2.095 -1.769", "F 2.456 1.373 -0.924", "F 3.230 -2.572 -0.001", "O -2.952 0.881 -0.275", "O 2.852 -0.447 1.060", "O -1.658 0.870 2.162", "H -2.452 -0.806 -0.524", "H -0.473 -0.222 1.677", "H 1.532 -2.858 -0.527", "H 3.102 -1.650 0.454", "H -3.855 1.192 -0.441", "H -2.366 1.403 -0.865", "H 1.901 -0.518 1.329", "H 2.842 0.241 0.358", "H -2.229 0.480 2.842", "H -2.220 0.923 1.353"], "saddle 1": ["O 2.150 -0.623 -2.026", "Ge 0.433 -0.293 -1.835", "O -0.080 0.165 -3.466", "O -0.473 -1.677 -1.165", "O 0.185 0.967 -0.601", "Ge -1.281 1.980 -0.352", "F -0.539 2.640 1.154", "F -2.112 1.140 -1.751", "F -1.168 3.512 -1.226", "F -2.846 1.959 0.487", "F 3.311 -1.045 0.368", "O 1.872 0.456 1.499", "O 0.149 -0.845 3.065", "O -1.735 -0.828 1.122", "H 2.600 -0.832 -1.172", "H -0.971 0.556 -3.425", "H -0.503 -2.460 -1.739", "H 1.283 -0.046 2.135", "H 2.666 -0.374 0.913", "H 1.257 0.767 0.789", "H -2.628 -1.176 1.257", "H -0.587 -0.921 2.404", "H -1.397 -1.265 0.309", "H 0.415 -1.757 3.258"], "intermediate 2": ["O 2.273 -0.684 -1.549", "Ge 0.618 -0.100 -1.737", "O 0.690 0.759 -3.289", "O -0.462 -1.527 -1.807", "O 0.177 0.955 -0.390", "Ge -1.517 1.457 0.180", "F -0.757 2.562 1.404", "F -2.319 0.274 -0.990", "F -1.699 2.800 -1.023", "F -3.152 1.778 0.910", "F 2.528 -1.492 1.143", "O 1.943 0.761 1.586", "O -0.172 -2.225 0.936", "O -1.401 -0.022 1.540", "H 2.430 -1.066 -0.660", "H -0.159 1.163 -3.532", "H -1.374 -1.205 -1.654", "H 1.480 0.850 2.435", "H 2.288 -0.480 1.401", "H 1.253 0.925 0.877", "H -0.908 -0.883 1.293", "H -0.279 -2.241 -0.039", "H -2.269 -0.273 1.897", "H 0.788 -2.086 1.070"], "saddle 2": ["O -0.295 -0.236 3.265", "Ge -1.035 -0.325 1.660", "O -0.951 1.369 1.118", "O -2.706 -0.898 1.837", "O -0.228 -1.411 0.513", "Ge -1.195 -0.510 -2.225", "F -1.203 -2.282 -2.591", "F -1.154 1.208 -1.594", "F -2.004 -0.049 -3.727", "F -2.522 -0.794 -1.061", "F 2.462 -1.306 0.710", "O 1.541 2.531 0.906", "O 2.455 0.590 -0.701", "O 0.590 -0.421 -2.385", "H -0.316 -1.086 3.734", "H -1.095 1.430 0.147", "H -3.090 -1.076 0.960", "H 2.031 2.525 1.743", "H 0.656 2.152 1.121", "H 2.125 1.352 -0.144", "H 2.502 -0.433 0.075", "H 0.755 -1.401 0.606", "H 1.730 0.360 -1.337", "H 0.949 -1.289 -2.632"], "the products' complex": ["O 2.168 2.060 2.960", "Ge 1.294 1.083 1.772", "O 0.656 -0.245 2.743", "O 0.084 2.083 0.963", "O 2.353 0.471 0.452", "Ge -0.247 -0.031 -2.503", "F -1.504 -1.329 -2.377", "F -1.150 0.924 -1.178", "F 1.056 1.225 -2.451", "F 0.678 -0.984 -3.736", "F -1.173 0.856 -3.776", "O -0.688 -1.834 0.963", "O 0.726 -0.986 -1.083", "O -2.860 -0.309 0.565", "H 2.556 2.862 2.574", "H 0.163 -0.891 2.176", "H -0.321 1.650 0.179", "H -1.579 -1.402 0.868", "H -0.846 -2.783 1.087", "H 1.412 -0.429 -0.615", "H 3.085 -0.077 0.781", "H 0.153 -1.375 -0.349", "H -2.390 0.177 -0.145", "H -3.624 -0.716 0.130"], "saddle 3": ["O 0.751 -1.163 -2.681", "Ge 0.620 0.144 -1.493", "O 2.156 0.762 -0.892", "O -0.097 1.535 -2.340", "O -0.427 -0.334 -0.120", "Ge -0.462 -2.070 0.710", "F 1.036 -2.502 -0.288", "F -1.953 -1.561 1.620", "F -0.429 -3.690 1.538", "F -1.497 -2.726 -0.635", "F 2.553 -0.078 1.589", "O -1.096 3.405 -0.569", "O -1.302 1.500 1.184", "O 0.644 -1.361 2.089", "H 0.925 -1.995 -2.200", "H 2.340 0.456 0.034", "H -0.803 1.281 -2.958", "H -0.703 2.848 -1.282", "H -0.419 4.066 -0.355", "H -1.258 2.306 0.565", "H -2.240 1.347 1.387", "H -0.883 0.575 0.552", "H 1.665 -0.692 1.819", "H 0.877 -2.053 2.728"], "intermediate 3": ["O 0.343 -0.829 -3.366", "Ge 0.744 -0.265 -1.744", "O 1.862 -1.354 -0.917", "O 1.353 1.363 -1.993", "O -0.745 -0.133 -0.708", "Ge -1.479 -1.496 0.523", "F -0.961 -2.725 -0.722", "F -2.092 -2.768 1.660", "F -3.086 -1.348 -0.307", "F -1.956 -0.130 1.632", "F 1.322 0.398 2.214", "O 1.348 2.503 0.489", "O -1.327 2.220 0.050", "O 0.252 -1.557 1.304", "H 0.148 -1.780 -3.393", "H 1.477 -1.591 -0.038", "H 1.443 1.843 -1.129", "H 1.442 1.785 1.154", "H 1.911 3.233 0.790", "H -0.419 2.530 0.285", "H -1.746 1.996 0.899", "H -1.001 0.840 -0.444", "H 0.330 -2.302 1.921", "H 0.837 -0.431 1.838"], "saddle 4": ["O -0.348 -0.358 3.183", "Ge -0.949 -0.378 1.526", "O -0.945 1.315 0.937", "O -2.579 -1.061 1.623", "O -0.057 -1.399 0.382", "Ge -1.307 -0.677 -2.333", "F -0.606 -2.290 -2.698", "F -1.927 0.906 -1.622", "F -2.215 -0.511 -3.839", "F -2.480 -1.479 -1.239", "F 2.038 1.011 3.216", "O 1.774 1.823 0.979", "O 2.244 -0.324 -0.614", "O 0.326 0.060 -2.510", "H 0.512 0.114 3.263", "H -1.309 1.356 0.026", "H -2.873 -1.320 0.729", "H 0.791 1.823 0.876", "H 1.957 1.377 2.240", "H 2.074 1.098 0.374", "H 3.060 -0.794 -0.842", "H 0.847 -1.065 0.168", "H 1.710 -0.247 -1.440", "H 0.261 1.022 -2.386"], "intermediate 4": ["O -2.599 -0.671 0.804", "Ge -1.205 0.204 1.469", "O -1.657 1.658 2.387", "O -0.533 -1.009 2.588", "O -0.024 0.648 0.233", "Ge -0.374 2.008 -1.033", "F -0.741 3.314 -2.242", "F -0.604 3.226 0.343", "F -2.170 1.597 -0.918", "F -0.204 0.800 -2.423", "F 1.404 2.376 -1.118", "O 1.101 -2.847 1.315", "O 1.739 -1.019 -2.673", "O 1.954 -0.886 -0.118", "H -2.915 -0.191 0.017", "H -1.369 2.439 1.867", "H 0.020 -0.610 3.280", "H 1.174 -0.221 0.047", "H 0.570 -3.500 0.832", "H 0.996 -0.371 -2.702", "H 1.375 -1.847 -3.026", "H 1.675 -1.738 0.375", "H 0.451 -2.304 1.821", "H 1.934 -1.056 -1.127"], "intermediate 5": ["O 1.372 1.965 -0.173", "Ge -0.137 1.633 0.677", "O 0.097 1.252 2.384", "O -1.207 3.032 0.638", "O -0.960 0.177 -0.039", "Ge -1.589 -0.021 -1.884", "F -3.247 0.499 -1.361", "F 0.113 -0.545 -2.357", "F -1.092 1.729 -2.062", "F -1.987 -1.745 -1.498", "F -2.114 -0.153 -3.607", "O 2.209 -0.600 -0.641", "O 1.610 -1.070 2.025", "O -0.928 -1.848 1.496", "H 1.842 1.115 -0.367", "H 0.689 0.466 2.458", "H -1.493 3.221 -0.273", "H -0.992 -0.668 0.563", "H 1.477 -0.718 -1.288", "H 2.332 -1.458 2.541", "H 1.944 -0.973 1.101", "H -0.977 -2.667 0.979", "H 3.023 -0.850 -1.104", "H 0.014 -1.771 1.789"], "saddle 5": ["O 0.066 -1.427 2.110", "Ge -1.011 -0.268 1.348", "O -2.029 -1.163 0.179", "O -1.944 0.386 2.706", "O -0.038 0.984 0.528", "Ge -0.710 2.370 -0.400", "F -1.200 2.905 -2.021", "F -1.097 3.708 0.692", "F -2.387 1.632 -0.234", "F 0.099 0.372 -2.430", "F 0.960 2.953 -0.745", "O 1.855 -2.203 0.197", "O -0.104 -1.934 -1.679", "O 2.652 0.361 0.245", "H 0.726 -1.801 1.471", "H -2.583 -0.535 -0.320", "H -2.610 1.034 2.423", "H 2.316 -1.322 0.166", "H 0.650 -2.131 -1.068", "H 0.042 -0.590 -2.121", "H -0.881 -1.852 -1.080", "H 2.966 0.727 -0.595", "H 2.540 -2.879 0.302", "H 1.721 0.674 0.326"]}, "run_times": ["search by a learned potential (OrbMol-v2) plus a model of solvation (24 atoms): 761 s on 32 vCPUs (AMD EPYC).", "convergence of saddles, with the descents to their ends, by B3LYP-D4 in C-PCM water, in PySCF, 15 runs (24 atoms): 305 to 1,661 s each on 16 vCPUs (AMD EPYC, Intel Xeon).", "relaxation of the lowest candidates by B3LYP-D4 in C-PCM water, in PySCF, 7 runs (24 atoms): 455 to 587 s each on 16 vCPUs (AMD EPYC, Intel Xeon).", "vibrations by B3LYP-D4 in C-PCM water, in PySCF, 13 runs (24 atoms): 523 to 1,036 s each on 32 vCPUs (AMD EPYC, Intel Xeon).", "def2-TZVPD single points in PySCF, in four functionals in SMD water, and in ωB97M-V also in C-PCM and a vacuum, 19 runs (24 atoms): 571 to 882 s each on 8 vCPUs (AMD EPYC, Intel Xeon).", "search by a learned potential (OrbMol-v2) plus a model of solvation, 3 runs (12 atoms): 119 to 333 s each on 16 vCPUs (AMD EPYC).", "relaxation of the lowest candidates by B3LYP-D4 in C-PCM water, in PySCF (12 atoms): 267 s on 8 vCPUs (AMD EPYC).", "vibrations by B3LYP-D4 in C-PCM water, in PySCF (12 atoms): 195 s on 16 vCPUs (AMD EPYC).", "relaxation of the lowest candidates by B3LYP-D4 in C-PCM water, in PySCF, 7 runs (2 to 12 atoms): 12 to 130 s each on 4 vCPUs (AMD EPYC, Intel Xeon).", "vibrations by B3LYP-D4 in C-PCM water, in PySCF, 6 runs (2 to 12 atoms): 7 to 189 s each on 4 vCPUs (AMD EPYC, Intel Xeon).", "def2-TZVPD single points in PySCF, in four functionals in SMD water, and in ωB97M-V also in C-PCM and a vacuum, 6 runs (2 to 12 atoms): 11 to 194 s each on 4 vCPUs (AMD EPYC, Intel Xeon).", "search by a learned potential (OrbMol-v2) plus a model of solvation, 3 runs (2 to 9 atoms): 11 to 198 s each on 4 vCPUs (AMD EPYC, Intel Xeon)."]}